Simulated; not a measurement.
{"formula": "Cr2RhPuO8", "space_group": "Cmmm", "property": "relaxed structure and formation energy", "method": {"name": "r²SCAN+U (U = 1 eV on Cr)", "program": "dft", "known_error": "On oxides and halides with a U in our tests, it missed measured formation enthalpies by 0.03 eV per atom and volumes by 1% on average."}, "notes": ["A learned potential took the relaxation's first steps, and DFT finished it. No distortion of lower symmetry was looked for, except any that an order of spins or orbitals brings, so the crystal may be unstable against one.", "The values with spin–orbit coupling rest on a further run, with no atom moved and the spins started along c. All the others leave it out. With Pa to Cm we haven't tested the coupling's effect on the formation energy against measurement, and it can differ much between functionals and between programs.", "The hull is built from a list of measured and predicted phases of these elements, in the same method. Most of those were relaxed by a learned potential and then loosely by DFT, which in a few left the potential's cell as it was.", "The energies of the metals with a U, and of O₂, F₂ and Cl₂, each have a shift that is fitted to measured formation enthalpies.", "The density takes Pu's mass number as 244.", "A label such as O1 counts that element's sites, in the structure's order.", "Our list of phases has no other structure of this formula, so none was compared.", "A partly filled 5f shell has several states in r²SCAN, and a calculation can end in one that is up to 0.1 eV per atom above the lowest, with another gap and another ranking of the magnetic orders.", "The moments on plutonium are the spins alone, without the orbital moment, which opposes the spin and is usually as large or larger. The real moments on plutonium, and their order, may be quite different, or they may vanish.", "Plutonium has no stable isotope, so this crystal is radioactive.", "The magnetic orders were compared without spin–orbit coupling, which is strong on Rh, and can change which is lowest.", "r²SCAN+U can choose the wrong magnetic order, or give one to a crystal that really has none."], "caution": "Some of these results are doubtful; see the notes after them.", "structure": {"cell": {"a": 6.498, "b": 6.624, "c": 6.112}, "sites": [["Cr", "4k", 0, 0, 0.2408], ["Rh", "2b", 0.5, 0, 0], ["Pu", "2c", 0.5, 0, 0.5], ["O", "4g", 0.1957, 0, 0], ["O", "4h", 0.1834, 0, 0.5], ["O", "8n", 0, 0.2955, 0.2418]], "relaxed_in": "r²SCAN+U (U = 1 eV on Cr)", "before_relaxation": {"source": "a calculated one from the Alexandria database", "space_group": "Cmmm", "cell": {"a": 6.586, "b": 6.755, "c": 6.187}, "sites": [["Cr", "4k", 0, 0, 0.2418], ["Rh", "2b", 0.5, 0, 0], ["Pu", "2c", 0.5, 0, 0.5], ["O", "4g", 0.1969, 0, 0], ["O", "4h", 0.1866, 0, 0.5], ["O", "8n", 0, 0.2983, 0.2455]]}}, "values": {"formation_energy_eV_per_atom": -2.161, "energy_above_hull_meV_per_atom": 62, "band_gap_eV": 0.1, "gap_is_direct": true, "least_direct_gap_eV": 0.1, "density_g_per_cm3": 7.31, "volume_Å3_per_atom": 10.96, "magnetic_order": "ferrimagnetic", "kind_of_order_is_decided_in_this_method": true, "net_moment_μB_per_formula_unit": 7.0, "formation_energy_with_spin_orbit_eV_per_atom": -2.199, "band_gap_with_spin_orbit_eV": 0.1, "dimensions_of_bonding": 3, "is_polar": false, "nearest_neighbours_Å": {"Cr–O": 1.95, "Rh–O": 1.98, "Pu–O": 2.06}, "neighbours": {"Cr": "6 O (2 at 1.95, 2 at 1.96 and 2 at 1.98 Å) [CrO₆ octahedron, angles 74 to 102°]", "Rh": "6 O (2 at 1.98 and 4 at 2.00 Å) [RhO₆ octahedron, angles 85 to 95°]", "Pu": "6 O (2 at 2.06 and 4 at 2.08 Å) [PuO₆ octahedron, angles 81 to 99°]", "O1": "2 Cr at 1.95 Å and 1 Rh at 1.98 Å", "O2": "2 Cr at 1.98 Å and 1 Pu at 2.06 Å", "O3": "1 Cr at 1.96 Å, 1 Rh at 2.00 Å and 1 Pu at 2.08 Å"}, "shortest_distances_of_other_pairs_Å": {"Cr–Cr": 2.94, "Rh–Pu": 3.06, "Cr–Rh": 3.57, "Cr–Pu": 3.61}, "lowest_mixture_of_other_formulas": [{"formula": "CrRhO4", "space_group": "P2_1/c", "share_of_atoms": 0.5, "formation_energy_eV_per_atom": -1.567, "structure_is_from": "OQMD"}, {"formula": "CrO2", "space_group": "P4_2/mnm", "share_of_atoms": 0.25, "formation_energy_eV_per_atom": -2.077, "structure_is_from": "the Materials Project"}, {"formula": "PuO2", "space_group": "Fm-3m", "share_of_atoms": 0.25, "formation_energy_eV_per_atom": -3.679, "structure_is_from": "the Materials Project"}], "energy_above_that_mixture_meV_per_atom": 62}, "notes_on_the_results": {"notes": ["Through its 6 O, Cr shares edges with 2 Cr, and corners with 4 Rh and 4 Pu. Through its 6 O, Rh shares edges with 2 Pu, and corners with 8 Cr. Through its 6 O, Pu shares edges with 2 Rh, and corners with 8 Cr.", "The formation energy is relative to Cr's fitted energy, fcc Rh, distorted δ-Pu (not its usual form, antiferromagnetic in r²SCAN, unlike the real metal) and O₂'s fitted energy.", "Occupations of the d shells' natural orbitals, out of 1 for each spin, with U = 1 eV on Cr: Cr, majority 0.97, 0.92, 0.90, 0.34 × 2 and minority 0.26, 0.25, 0.10 × 2, 0.08.", "The electrons with a U may settle in several states, and this is the lowest that a search found in this cell.", "The band gap is direct, at the zone-boundary point k = (0.5, 0.5, 0.5). Both edges of the gap belong to the majority spin. r²SCAN puts the filled 5f levels of plutonium too high and the empty ones too low, so the real gap may be much wider than r²SCAN's, as it was by 1.5 to 2 eV in our tests of three dioxides. Here k is in the reciprocal axes of the conventional cell.", "Spin–orbit coupling changes the gap by at most a third, and on average narrows the direct gaps by under a third of the least one, so the bands are taken not to be inverted by it."]}, "run_times": {"relaxation_and_ground_state": ["The learned potential PET-OMat, first guess at the structure, which DFT may not use (12 atoms): 9 s on 4 vCPUs (AMD EPYC).", "r²SCAN+U single point, 23 runs (12 atoms): from 7 s (36 k-points, spin-polarised, light settings) to 96 s (288 k-points, spin-polarised) on 4 vCPUs, summing to 17 min.", "r²SCAN+U single point, 39 runs (spin-polarised): from 17 s (24 atoms, 100 k-points, light settings) to 5.5 min (48 atoms, 60 k-points, light settings) on 16 vCPUs, summing to 55 min.", "r²SCAN+U search for the lowest filling of the orbitals, 2 runs (12 atoms, 32 k-points, spin-polarised, light settings): 23 to 29 s each on 4 vCPUs (Intel Xeon).", "r²SCAN+U relaxation, 4 runs (spin-polarised): from 84 s (12 atoms, 150 k-points, 7 steps) to 2.6 min (24 atoms, 96 k-points, 6 steps) on 16 vCPUs (Intel Xeon), summing to 7.0 min.", "r²SCAN+U single point with band energies, 2 runs (12 atoms, 640 k-points, spin-polarised): 33 s (bands at 22 k-points) and 93 s (bands at 157 k-points) on 16 vCPUs.", "r²SCAN+U single point with band energies (12 atoms, 96 k-points, bands at 18 k-points, spin-polarised): 38 s on 4 vCPUs (Intel Xeon).", "r²SCAN+U+SOC single point with band energies, 2 runs (12 atoms, 96 k-points): 90 s (bands at 18 k-points) and 3.8 min (with a search for the band edges over many further k-points) on 16 vCPUs (Intel Xeon).", "Together these used 20 vCPU-hours."]}}